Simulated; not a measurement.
{"material": "amorphous Sn₇₀In₂₄Ga₆ oxide", "family": "amorphous oxide semiconductors", "design": {"base": "Sn", "second": "In", "second_percent": 24, "third": "Ga", "third_percent": 6, "fourth": null, "fourth_percent": 0}, "nominal_atomic_percent": {"Ga": 2.11, "In": 8.42, "O": 64.91, "Sn": 24.56}, "method": "One cell of this glass, which learned potentials quenched from the melt and DFT then relaxed. One cell's values scatter about the glass's. Springs kept the hot anions from pairing. So fast a quench leaves more disorder than a real glass has, and the composition may really crystallise or unmix. VASP then calculated the cells in r²SCAN+rVV10 at one k-point, without spin. A cell counts as relaxed if no force is over 0.15 eV/Å. A learned potential proposes how the ions follow a strain or a field, and directions in which it slides are pinned. That can leave one cell's modulus a fifth too high. The moduli are Voigt's averages, an upper bound. Neighbours are counted within 1.32 times the cation's usual distance to its three nearest anions, and their means are over the cations. The mean bond length averages each kind of bond's median. The formation energy is from the elements' crystals and molecules, whose runs had their own cutoff and k-meshes, with no correction. The electrons' responses are plain r²SCAN's. The spectrum is of independent electrons on a finer mesh, with the empty bands raised by HSE06's shift. Tauc's line is fitted where α is 30,000 to 200,000 per cm, and no gap is given where it ends well below the cells' lowest transitions. The index is at 633 nm, from ε∞ in a finite field, with that spectrum's dispersion.", "check_against_measurements": {"summary": "Against measurements on dense films and bulk glasses of oxides and oxynitrides, this method's mean error, and its root-mean-square error in a change, were: density 1% low and 5% (45 cases); Young's modulus 18% low and 21% (29 cases); index 1% high and 3% (34 cases); dielectric constant κ 3% low and 37% (76 cases); Tauc gap 13% low and 23% (31 cases, and 1 with no value). Over amorphous materials of all sorts, they were 1% high and 2% for 50 bond lengths, and 1% high and 13% for 53 coordination numbers. No formation energy or thermal conductivity was compared.", "properties": {"density": {"bar": "met", "least_change_taken_as_resolved": "12%"}, "Young's modulus": {"bar": "missed, with an error in a change of 21% (23% among films), against a bar of 11% and 64% for predicting no change", "least_change_taken_as_resolved": "26%"}, "refractive index": {"bar": "missed, with an error in a change of 4.1% among films, against a bar of 3.5% and 19% for predicting no change", "least_change_taken_as_resolved": "7%"}, "dielectric constant κ": {"bar": "missed, with an error in a change of 37% (45% among films), against a bar of 15% and 90% for predicting no change", "least_change_taken_as_resolved": "57%"}, "mean bond length": {"bar": "missed, with an error in a change of 2.7% among films, against a bar of 2% and 22% for predicting no change", "least_change_taken_as_resolved": "4%"}, "mean coordination number": {"bar": "missed, with an error in a change of 13% (15% among films), against a bar of 10% and 69% for predicting no change", "least_change_taken_as_resolved": "17%"}}}, "atoms_in_the_cell": {"Ga": 3, "In": 9, "O": 66, "Sn": 24}, "density_g_per_cm3": 6.679, "youngs_modulus_gpa": 125.975, "mean_coordination": 5.833, "mean_bond_length_angstrom": 2.089, "formation_energy_ev_per_atom": -1.776, "bulk_modulus_gpa": 127.91, "shear_modulus_gpa": 47.151, "failures": [], "structure_from_the_learned_potential": {"cubic_cell_side_angstrom": 10.857, "positions_angstrom": {"Ga": [[6.729, 9.093, 8.751], [4.503, 5.817, 9.318], [8.259, 2.734, 9.782]], "In": [[10.788, 1.995, 0.736], [0.104, 7.317, 1.377], [10.406, 0.828, 7.838], [0.419, 8.601, 4.94], [5.371, 5.422, 3.101], [8.476, 3.928, 7.022], [1.506, 0.764, 5.322], [2.847, 8.036, 7.815], [8.432, 1.762, 4.67]], "O": [[3.446, 8.925, 2.694], [3.534, 0.839, 2.832], [5.013, 9.258, 0.187], [7.086, 7.224, 5.4], [4.685, 3.761, 1.892], [10.359, 3.933, 0.963], [8.863, 10.452, 4.526], [8.626, 1.871, 8.101], [2.843, 9.857, 8.93], [10.398, 9.83, 9.116], [7.597, 10.232, 1.824], [5.976, 5.198, 10.23], [0.042, 9.917, 6.54], [6.39, 0.188, 5.965], [8.007, 9.2, 7.314], [7.593, 8.404, 10.2], [0.738, 1.35, 9.684], [3.814, 1.933, 9.732], [5.594, 4.98, 5.295], [0.311, 0.029, 1.282], [0.733, 10.384, 3.74], [8.263, 6.376, 0.586], [2.278, 7.973, 5.6], [4.162, 6.867, 4.076], [1.928, 2.988, 1.357], [6.479, 2.717, 9.207], [9.634, 7.611, 5.669], [4.332, 2.437, 4.62], [4.454, 2.451, 7.317], [2.688, 0.223, 0.435], [7.137, 2.672, 6.077], [4.128, 5.573, 7.498], [0.812, 5.611, 4.909], [5.604, 7.114, 1.638], [7.359, 3.353, 0.867], [3.632, 4.392, 10.189], [4.686, 8.238, 6.609], [1.592, 1.142, 7.323], [8.121, 8.088, 3.355], [7.194, 5.375, 7.632], [1.259, 3.972, 9.385], [0.602, 6.115, 10.652], [6.673, 1.554, 3.401], [3.427, 10.612, 5.232], [1.045, 7.766, 3.169], [2.663, 6.115, 1.682], [9.937, 5.939, 2.702], [8.812, 1.359, 0.003], [7.43, 5.168, 3.132], [5.587, 1.312, 0.576], [10.3, 1.923, 5.774], [0.862, 7.258, 7.978], [2.196, 3.694, 6.682], [3.25, 4.555, 4.021], [9.209, 4.37, 4.999], [5.856, 10.735, 8.742], [1.447, 2.509, 4.148], [1.72, 8.707, 0.67], [3.389, 7.147, 9.842], [5.74, 9.53, 4.066], [9.316, 6.873, 8.674], [10.492, 4.329, 7.272], [8.922, 4.454, 9.449], [6.007, 7.347, 8.581], [9.241, 1.513, 2.635], [9.567, 8.764, 1.315]], "Sn": [[1.914, 4.694, 0.351], [7.443, 9.211, 5.206], [1.231, 10.218, 10.13], [9.564, 10.315, 2.574], [0.411, 3.781, 5.461], [2.436, 2.55, 8.432], [7.377, 1.348, 1.509], [7.589, 6.211, 9.507], [9.972, 8.454, 7.658], [4.386, 0.057, 10.209], [8.728, 6.297, 4.317], [2.136, 10.317, 2.197], [3.147, 2.82, 2.959], [5.787, 6.475, 6.68], [7.432, 8.21, 1.359], [5.119, 0.647, 4.344], [10.834, 5.51, 8.816], [3.988, 8.725, 4.754], [2.253, 6.292, 3.798], [3.783, 7.849, 0.904], [6.296, 1.53, 7.537], [5.258, 3.272, 10.809], [4.071, 3.909, 5.972], [8.694, 4.735, 1.613]]}}, "structure_relaxed_by_dft": {"cubic_cell_side_angstrom": 10.857, "positions_angstrom": {"Ga": [[6.716, 9.093, 8.752], [4.507, 5.822, 9.322], [8.263, 2.735, 9.78]], "In": [[10.799, 2.0, 0.735], [0.109, 7.314, 1.376], [10.403, 0.824, 7.837], [0.421, 8.6, 4.945], [5.38, 5.424, 3.1], [8.474, 3.921, 7.017], [1.512, 0.771, 5.317], [2.841, 8.035, 7.819], [8.438, 1.777, 4.665]], "O": [[3.447, 8.926, 2.698], [3.53, 0.84, 2.827], [5.009, 9.264, 0.184], [7.086, 7.222, 5.405], [4.686, 3.76, 1.896], [10.377, 3.943, 0.966], [8.857, 10.457, 4.522], [8.617, 1.859, 8.094], [2.842, 9.856, 8.93], [10.396, 9.817, 9.122], [7.604, 10.237, 1.826], [5.985, 5.193, 10.239], [0.032, 9.912, 6.544], [6.378, 0.185, 5.97], [8.003, 9.198, 7.316], [7.594, 8.406, 10.204], [0.733, 1.354, 9.678], [3.811, 1.939, 9.726], [5.595, 4.979, 5.295], [0.31, 0.033, 1.284], [0.729, 10.385, 3.742], [8.265, 6.374, 0.589], [2.281, 7.97, 5.607], [4.164, 6.865, 4.074], [1.929, 2.988, 1.357], [6.476, 2.725, 9.202], [9.637, 7.604, 5.677], [4.332, 2.436, 4.62], [4.453, 2.453, 7.31], [2.69, 0.227, 0.439], [7.129, 2.674, 6.068], [4.123, 5.565, 7.497], [0.803, 5.615, 4.9], [5.608, 7.116, 1.639], [7.365, 3.351, 0.873], [3.634, 4.399, 10.209], [4.695, 8.236, 6.614], [1.6, 1.124, 7.323], [8.12, 8.084, 3.358], [7.196, 5.37, 7.634], [1.268, 3.974, 9.373], [0.605, 6.123, 10.639], [6.672, 1.548, 3.397], [3.43, 10.611, 5.225], [1.046, 7.776, 3.171], [2.647, 6.114, 1.686], [9.944, 5.942, 2.706], [8.821, 1.357, 0.005], [7.434, 5.169, 3.135], [5.594, 1.316, 0.569], [10.303, 1.923, 5.78], [0.858, 7.25, 7.972], [2.19, 3.688, 6.671], [3.234, 4.555, 4.026], [9.208, 4.353, 4.983], [5.85, 10.74, 8.74], [1.443, 2.509, 4.135], [1.719, 8.71, 0.669], [3.386, 7.155, 9.848], [5.743, 9.527, 4.061], [9.309, 6.869, 8.674], [10.489, 4.335, 7.264], [8.932, 4.458, 9.458], [5.994, 7.336, 8.592], [9.246, 1.525, 2.637], [9.573, 8.765, 1.323]], "Sn": [[1.904, 4.691, 0.348], [7.442, 9.212, 5.21], [1.228, 10.22, 10.132], [9.572, 10.319, 2.579], [0.409, 3.783, 5.456], [2.436, 2.546, 8.421], [7.381, 1.347, 1.508], [7.59, 6.21, 9.513], [9.964, 8.449, 7.661], [4.383, 0.065, 10.207], [8.73, 6.296, 4.319], [2.134, 10.314, 2.199], [3.147, 2.822, 2.957], [5.788, 6.468, 6.681], [7.44, 8.215, 1.363], [5.12, 0.645, 4.339], [10.83, 5.507, 8.813], [3.994, 8.722, 4.76], [2.252, 6.299, 3.799], [3.787, 7.853, 0.909], [6.291, 1.535, 7.534], [5.263, 3.277, 10.815], [4.069, 3.911, 5.966], [8.702, 4.734, 1.617]]}}, "run_times": ["melt and quench on the learned potential PET-MAD-S 1.6 (with VASP's single points, to correct its pressure), 6 runs (97 to 102 atoms): 2,486 to 4,990 s each on 16 vCPUs (AMD EPYC, Intel Xeon).", "r²SCAN+rVV10 relaxation in VASP, 6 runs (97 to 102 atoms): 996 to 5,659 s each on 16 vCPUs (AMD EPYC, Intel Xeon).", "r²SCAN response to a field in VASP, 4 runs (97 atoms): 1,662 to 2,806 s each on 16 vCPUs (AMD EPYC).", "r²SCAN+rVV10 force constants in VASP, 4 runs (97 atoms): 1,355 to 1,963 s each on 16 vCPUs (AMD EPYC).", "r²SCAN+rVV10 elastic constants in VASP, 6 runs (97 to 102 atoms): 2,230 to 3,667 s each on 16 vCPUs (AMD EPYC, Intel Xeon).", "HSE06 levels in VASP, 4 runs (97 atoms): 250 to 427 s each on 16 vCPUs (AMD EPYC).", "r²SCAN optical spectrum in VASP, 4 runs (97 atoms): 1,446 to 1,808 s each on 16 vCPUs (AMD EPYC)."]}